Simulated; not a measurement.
{"formula": "FeBO3", "space_group": "R-3c", "property": "relaxed structure and ground state", "method": {"name": "r²SCANh", "program": "dft", "in_general": "The crystal is relaxed with density functional theory in a plane-wave PAW code, using r²SCANh, a hybrid of r²SCAN with a tenth of exact exchange, with spin. DFT starts from a learned potential's guess (PET-MAD or PET-OMat) where that lies near the starting structure, and from the starting structure too where the guess goes far. A few collinear magnetic orders are tried wherever a moment survives, and the relaxation keeps the starting symmetry unless such an order lowers it. All this is at 0 K, for perfectly ordered crystals, without zero-point energy, spin–orbit coupling, a Hubbard U or long-range dispersion forces. Here r²SCAN relaxes each crystal first and searches its magnetic orders. r²SCANh then relaxes it again on a coarser k-mesh, and its energy is corrected to the usual mesh by the change that r²SCAN shows between the two. That leaves an error of about 2 meV per atom in an insulator, and up to 20 in a metal. Where both functionals give a crystal no moments and a gap of over 0.15 eV, and r²SCAN shows that the coarser mesh displaces its structure, that is corrected in the same way."}, "values": {"volume_Å3_per_atom": 8.89, "density_g_per_cm3": 4.28, "formation_energy_eV_per_atom": -2.215, "band_gap_eV": 3.13, "least_direct_gap_eV": 3.13, "magnetic_order": "antiferromagnetic", "net_spin_moment_μB_per_formula_unit": 0.0, "largest_atomic_spin_moment_μB": 4.05}, "structure": {"cell": {"a": 4.614, "c": 14.466}, "sites": [["Fe", "6b", 0, 0, 0], ["B", "6a", 0, 0, 0.25], ["O", "18e", 0.2978, 0, 0.25]], "relaxed_in": "r²SCANh", "starting_structure": "a measured one from the Crystallography Open Database", "before_relaxation": {"space_group": "R-3c", "cell": {"a": 4.626, "c": 14.493}, "sites": [["Fe", "6b", 0, 0, 0], ["B", "6a", 0, 0, 0.25], ["O", "18e", 0.2981, 0, 0.25]]}}, "measured": ["Measured at an unlisted temperature: a = 4.626 Å and c = 14.493 Å (Diehl, Solid State Communications, 1975; COD 1511131). The relaxed volume is 0.7% smaller. In the measured cell, the relaxed fractional coordinates put every atom within 0.01 Å of its measured place."], "notes_on_the_results": {"notes": ["Relaxed FeBO₃: space group R-3c, 10 atoms in the primitive cell, 8.89 Å³ per atom, 4.28 g/cm³", "Neighbours: Fe has 6 O at 2.02 Å [FeO₆ octahedron]. B has 3 O at 1.37 Å. O has 1 B at 1.37 Å and 2 Fe at 2.02 Å. The shortest Fe–Fe distance is 3.59 Å.", "Formation energy: −2.215 eV per atom, from ferromagnetic bcc Fe (space group Im-3m), α-rhombohedral B (space group R-3m) and O₂ molecules.", "Magnetism: antiferromagnetic, with no net moment. Spins are opposed in all of the Fe–Fe pairs at 3.59 Å and in none at 4.61 Å. The spins form alternating (001) layers, 2.4 Å apart. The moments within atomic spheres, whose radii are about 0.4 of each atom's shortest bond and so grow with it, are Fe ±4.05 μB. r²SCAN searched the magnetic orders from seven collinear starts, and its best with opposed spins was then relaxed in r²SCANh, as were parallel spins. In r²SCANh it lies 118 meV per Fe below them. In r²SCAN itself, the best order with opposed spins lies 165 meV per Fe below parallel spins.", "r²SCAN had relaxed the crystal to 8.94 Å³ per atom.", "Band gap (r²SCANh): 3.13 eV, direct, at the zone-boundary point k = (0.5, 0, 0.5). On this structure r²SCAN's gap is 1.77 eV, and direct. Here k is in the reciprocal axes of the conventional cell."]}, "run_times": {"this_calculation": ["r²SCAN single point, 13 runs: from 3 s (10 atoms, 162 k-points, light settings) to 36 s (10 atoms, 448 k-points, spin-polarised) on 4 vCPUs, summing to 3.1 min.", "r²SCAN single point, 3 runs (20 atoms, 100 k-points, spin-polarised, light settings): 4 to 5 s each on 16 vCPUs (AMD EPYC), summing to 13 s.", "r²SCAN relaxation (10 atoms, 200 k-points, spin-polarised, 7 steps): 9 s on 16 vCPUs (AMD EPYC).", "r²SCAN relaxation (10 atoms, 100 k-points, spin-polarised, 6 steps): 9 s on 4 vCPUs (Intel Xeon).", "r²SCANh single point, 2 runs (10 atoms, 4×4×4 k-mesh, spin-polarised): 10 to 14 s each on 16 vCPUs (AMD EPYC).", "PBEsol+U single point, 2 runs (10 atoms, 25 k-points, spin-polarised): 3 to 4 s each on 4 vCPUs (Intel Xeon).", "r²SCANh single point, 2 runs (10 atoms, 4×4×4 k-mesh, spin-polarised): 23 to 35 s each on 16 vCPUs (AMD EPYC).", "r²SCANh relaxation, 2 runs (10 atoms, 4×4×4 k-mesh, spin-polarised, 6 steps): 27 to 38 s each on 16 vCPUs (AMD EPYC).", "r²SCAN single point with band energies, 2 runs (10 atoms, 448 k-points, spin-polarised): 6 s (bands at 139 k-points) and 7 s (bands at 48 k-points) on 16 vCPUs.", "r²SCANh single point with band energies (10 atoms, 108 k-points, bands at 3 k-points, spin-polarised): 17 s on 16 vCPUs (AMD EPYC).", "Together these used 66 vCPU-minutes."]}}